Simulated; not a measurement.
{"formula": "AmBr2F", "space_group": "Cm", "property": "one free layer's structure and bands, and the energy to peel it off the crystal", "method": {"name": "r²SCAN+rVV10, with HSE06 for the gap that is marked so", "program": "our DFT code", "known_error": "Layers with moments or a Hubbard U are all but untested against measurement, and in our tests of r²SCAN+rVV10 on others its exfoliation energies lay within the wide scatter of measurements for three crystals and 35% under the one measurement for a fourth, the gaps of 11 monolayers were on average a fifth narrower than tunnelling spectra give on a substrate (which itself narrows them), and the ionisation energies of three dichalcogenides were within 0.15 eV of the usual values on a substrate, so that with the narrow gaps their affinities came out 0.4 to 0.6 eV too large, while wide-gap BN's ionisation energy was 1.5 eV too small. Those tests were all without HSE06."}, "notes": ["The gap is called direct or indirect in the zone of the layer's magnetic cell.", "Here k is in the reciprocal vectors of the layer's cell.", "The f electrons may fill other orbitals in each run in HSE06 or with spin–orbit coupling, which isn't checked, so those gaps are less sure.", "The layer's other figures leave out spin–orbit coupling.", "The free layer keeps the order of spins that it has within the crystal, and no other was tried.", "The shortest contact between the crystal's layers is Br–Br.", "The layer was relaxed with about 14 Å of vacuum between its images, keeping its symmetry, and wasn't tested for distortions or unstable vibrations. Its cell is converged to about 0.3% by its stress, with any steps made between relaxations in fixed cells.", "The space group and the ground state are the bulk crystal's, as are the sizes of the errors in the later notes, though their warnings about the method hold for the layer too.", "The remaining notes are on the crystal's structure and ground state.", "Nearly all the compounds of Am from which the hull is built are copies of like elements' compounds, so a missing competing phase is likelier than usual.", "A partly filled 5f shell has several states in r²SCAN, and a calculation can end in one that is up to 0.1 eV per atom above the lowest, with another gap and another ranking of the magnetic orders. In our tests against measurement, r²SCAN bound trivalent americium too weakly, by about 0.8 eV for each Am atom, and tetravalent by 0.4. So it can make americium divalent where it really isn't.", "The ground state's moments on americium are the spins alone, without the orbital moments that spin–orbit coupling brings. In trivalent americium, the usual kind, the orbital moment cancels the spin, so americium may really have no moment.", "r²SCAN puts the filled 5f levels of americium too high and the empty ones too low, so the real gap may be much wider than r²SCAN's, as it was by 1.5 to 2 eV in our tests of three dioxides.", "With spin–orbit coupling a gap in r²SCAN+rVV10 is usually too narrow, so it needn't be nearer the real one than the gap without.", "r²SCAN+rVV10 can choose the wrong magnetic order, or give one to a crystal that really has none."], "caution": "Some of these results are doubtful; see the notes after them.", "structure": {"free_layer": {"layer_group_in_its_standard_setting": "cm2m", "cell": {"a": 4.074, "b": 7.143, "gamma": 90.0}, "columns": ["element", "x", "y", "height_Å", "moment_within_its_sphere_μB"], "atoms": [["Am", 0.0, 0.3342, 0.0, -5.47], ["Am", 0.5, 0.8342, 0.0, 5.47], ["Br", 0.0, 0.6658, -1.937, -0.01], ["Br", 0.5, 0.1658, -1.937, 0.01], ["Br", 0.0, 0.6658, 1.937, -0.01], ["Br", 0.5, 0.1658, 1.937, 0.01], ["F", 0.0, 0.9984, 0.0, -0.01], ["F", 0.5, 0.4984, 0.0, 0.01]], "relaxed_in": "r²SCAN+rVV10"}, "bulk_crystal": {"cell": {"a": 7.143, "b": 4.074, "c": 7.334, "beta": 108.74}, "sites": [["Am", "2a", 0, 0, 0], ["Br", "2a", 0.2398, 0, 0.7216], ["Br", "2a", 0.4235, 0, 0.2785], ["F", "2a", 0.6642, 0, 0.9999]], "relaxed_in": "r²SCAN+rVV10", "starting_structure": "a guess, made by putting other elements into another crystal's structure, with its cell estimated from like compounds, by learned potentials and a fit to DFT's volumes"}}, "values": {"exfoliation_energy_meV_per_Å2": 12.6, "exfoliation_energy_meV_per_atom": 46, "layer_band_gap_eV": 0.55, "layer_gap_is_direct": null, "layer_least_direct_gap_eV": 0.56, "layer_least_direct_gap_at": "Γ", "layer_band_gap_hse06_eV": 2.86, "layer_band_gap_with_spin_orbit_eV": 0.42, "layer_ionisation_energy_eV": 7.17, "layer_electron_affinity_eV": 6.62, "layer_magnetic_order": "antiferromagnetic", "layer_thickness_between_outermost_nuclei_Å": 3.87, "layer_strain_when_freed_percent": 0.0, "layer_spacing_in_the_crystal_Å": 6.94, "shortest_contact_between_layers_Å": 3.88}, "ground_state": {"method": "r²SCAN+rVV10", "program": "our DFT code", "energy_above_hull_meV_per_atom": 0, "magnetic_order": "antiferromagnetic"}, "notes_on_the_results": {"notes": ["The layer's gap comes out indirect, with its valence top at a point near k = (0.21, 0.5) and its conduction bottom at Γ, but by under 0.1 eV, too little for the method to settle.", "In HSE06, by our DFT code, at the same positions and without spin–orbit coupling, the layer's gap is 2.86 eV. With americium this gap may depend on the code: in our one test, of its diiodide, VASP's was 0.4 eV narrower than our DFT code's. The crystal's gap in HSE06 is 2.52 eV.", "In our DFT code's r²SCAN+rVV10, the layer's gap is 0.42 eV with spin–orbit coupling and 0.55 eV without. The gaps alone don't show whether it has inverted the bands. The run with the coupling was started with the spins along the layer's normal.", "The cell given is the layer's magnetic one, with 2 times the area of its chemical cell.", "Another pattern of opposed spins may be lower in the crystal.", "The layer keeps about the crystal's gap, which suggests that its f electrons fill the same orbitals. If they don't, the exfoliation energy may be far off.", "The remaining notes are on the crystal's structure and ground state.", "The crystal's structure is within 0.1 Å of space group R3m."]}, "run_times": {"this_property": ["Our DFT code, r²SCAN+rVV10 single point, 3 runs (16 atoms, 120 k-points, spin-polarised): 65 s to 1.7 min each on 16 vCPUs, summing to 4.2 min.", "Our DFT code, r²SCAN+rVV10 single point, 3 runs (8 atoms, 40 k-points, spin-polarised, cell with vacuum): 2.6 to 2.7 min each on 4 vCPUs (Intel Xeon), summing to 8.0 min.", "Our DFT code, r²SCAN+rVV10 relaxation in a fixed cell, 2 runs (8 atoms, 40 k-points, spin-polarised, cell with vacuum, 5 steps): 66 to 94 s each on 16 vCPUs.", "Our DFT code, r²SCAN+rVV10 single point with band energies, 5 runs (8 atoms, spin-polarised, cell with vacuum): from 27 s (24 k-points, bands at 13 k-points) to 46 s (40 k-points, bands at 73 k-points) on 16 vCPUs (AMD EPYC), summing to 2.9 min.", "Our DFT code, HSE06 single point with band energies, 3 runs (bands at 3 k-points, spin-polarised): from 6.3 min (8 atoms, 18 k-points) to 7.7 min (16 atoms, 25 k-points) on 16 vCPUs (AMD EPYC), summing to 20 min.", "Our DFT code, HSE06 single point with band energies (8 atoms, 18 k-points, bands at 3 k-points, spin-polarised): 5.4 min on 32 vCPUs (Intel Xeon).", "Our DFT code, PBEsol+U single point, 4 runs (spin-polarised): from 13 s (8 atoms, 6 k-points, cell with vacuum) to 36 s (16 atoms, 10 k-points) on 4 vCPUs (Intel Xeon), summing to 92 s.", "Our DFT code, PBEsol+U search for the lowest filling of the orbitals, 2 runs (spin-polarised, light settings): 69 s (8 atoms, 6 k-points, cell with vacuum) and 1.7 min (16 atoms, 10 k-points) on 4 vCPUs (Intel Xeon).", "Our DFT code, r²SCAN+rVV10+SOC single point with band energies, 2 runs (8 atoms, 24 k-points, cell with vacuum): 2.6 min (with a search for the band edges over many further k-points) and 2.9 min (bands at 13 k-points) on 16 vCPUs.", "Together these used 13 vCPU-hours."]}}